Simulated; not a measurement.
{"reaction": "Hf(vinyl)4 → HfH(vinyl)3 + C2H2", "what": "β-Hydride elimination from vinyl in tetravinylhafnium, in the gas", "ligands": {"vinyl": "vinyl"}, "about": "Each species is calculated as one uncharged molecule in vacuum, in its lowest form found, whatever its form in a real solid, liquid or vapour. Molecules are chosen to fill series, and some have never been made.", "series": ["β-Hydride elimination from vinyl in M(vinyl)4, in the gas", "β-Hydride elimination from X in HfX4, in the gas", "β-Hydride elimination from vinyl in Hf(vinyl)Z3, in the gas"], "method": {"program": "The DFT code, in Gaussian basis sets, with all electrons and scalar relativity (X2C).", "structures": "Shapes, conformers and spins were searched with the learned potential OrbMol-v2. The lowest few of each spin were then relaxed in PBE0-D3(BJ), which also gave the harmonic vibrations. That used x2c-TZVPPall on C and H, and the energies' basis on other atoms.", "energies": "Single points on those structures, each with a search for lower electronic states, in x2c-TZVPPall (quadruple zeta from K on) with added diffuse functions, and with no counterpoise correction. Open shells are unrestricted, and so is a singlet where that lowers it. Each species has the spin that is lowest in ωB97M-V, which is the main method. ωB97M(2) is a double hybrid.", "CCSD(T)": "On restricted Hartree–Fock orbitals, in x2c-TZVPPall, plus MP2's change on going to x2c-QZVPPall with added diffuse functions. Hf to Hg instead have cc-pwCVTZ-PP and cc-pwCVQZ-PP, with core potentials. The valence is correlated, with any shells just under it, and the rest is frozen. It isn't extrapolated to a complete basis.", "thermal_terms": "An ideal gas at 1 bar, of rigid rotors with PBE0-D3(BJ)'s unscaled harmonic vibrations. The entropy of modes under about 100 cm⁻¹ is damped by Grimme's formula. Only one conformer counts, so entropies and free energies of floppy molecules are rough. All the methods share these terms, and the spin–orbit shift.", "charges_and_bond_orders": "Intrinsic charges and spin populations come from the DFT code's own form of intrinsic atomic orbitals, and bond orders are Wiberg–Mayer indices in similar orbitals.", "spin_orbit_coupling": "Its shift is that of self-consistent two-component PBE0, in a triple-zeta basis with spin–orbit core potentials on heavy atoms. A light degenerate radical has its first-order lowering instead, and a free F, Cl or Br atom has its hydride's shift plus that lowering (an atom's from the DFT code's built-in PBE atom)."}, "check_against_measurements": "This kind of step is unchecked, as the check had no such case. On 16 measured enthalpies of reductive elimination (of H2, CH4, SiH4 or a halogen, mostly from groups 13 and 14), ωB97M-V is off by a mean of 11 kJ/mol (3.7%), and passes the marks that were set beforehand.", "check_of_the_search": "Of 139 random reactions that were searched again, with 2.5 times the effort and other random starts, 0 of 263 species and 2 of 32 saddles came out over 4 kJ/mol lower. The largest fall in a barrier was 41 kJ/mol (13%). The reaction enthalpies moved by a mean of 0.1 kJ/mol (0.04%). That leaves out 1 whose repeat hadn't ended.", "products_less_reactants": {"enthalpy_at_298_K_kJ_per_mol": {"ωB97M-V": 182.6, "PBE0-D3(BJ)": 197.6, "r²SCAN-D4": 195.4, "ωB97M(2)": 176.2, "CCSD(T)": 177.6}, "agreement": "The 5 values agree on its sign. They span 21 kJ/mol, or 12% of ωB97M-V's.", "its_parts_kJ_per_mol": {"ωB97M-V electronic energy": 199.8, "spin–orbit shift": 0.5, "PBE0-D3(BJ) zero-point energy": -17.3, "heating to 298 K": -0.3}, "PBE0-D3(BJ)_entropy_at_298_K_J_per_mol_K": 124, "ωB97M-V_Gibbs_energy_at_1_bar_kJ_per_mol": {"298 K": 146, "500 K": 118, "700 K": 89}, "D3(BJ)_dispersion's_part_of_PBE0's_value_kJ_per_mol": 11.7}, "barrier": {"path": "One step, in the reactant's spin, in which a hydrogen moves from the ligand's β carbon to the centre, through a four-membered ring. No other mechanism was searched, and one may be faster.", "search": "It's the lowest found in 48 tries with the learned potential OrbMol-v2, refined in ωB97M-V. Only the potential's own saddle, which lies close by, was followed downhill to both sides.", "check_against_measurements": "This reaction counts as unchecked, as the check had too few cases like it. A check on 9 measured activation energies (of β-hydride elimination from alkyls of B, Al and Ga, and of the decay of SiH4, Si2H6 and GeH4) missed its marks, as only 5 gave a saddle in PBE0. With ωB97M-V added for such saddles, 9 of the same cases give one, and ωB97M-V is off by a mean of 10 kJ/mol (6.3%), and most on Si2H6, whose saddle lies under its products. Its changes between like molecules are 83% off, and too few are clear for a verdict.", "notes": ["PBE0-D3(BJ) gave no saddle here that could be followed down to both sides, so for this barrier the structures and vibrations of the saddle and the reactants are ωB97M-V's.", "In enthalpy the saddle lies below the separate products, so parting those takes more than this barrier."], "from_the_separate_reactants_to_the_saddle_without_tunnelling": {"enthalpy_at_298_K_kJ_per_mol": {"ωB97M-V": 169.5, "PBE0-D3(BJ)": 179.3, "r²SCAN-D4": 174.0, "ωB97M(2)": 167.0, "CCSD(T)": 169.9}, "agreement": "The 5 values agree on its sign. They span 12 kJ/mol, or 7% of ωB97M-V's.", "its_parts_kJ_per_mol": {"ωB97M-V electronic energy": 186.1, "spin–orbit shift": 0.4, "ωB97M-V zero-point energy": -15.0, "heating to 298 K": -2.1}, "ωB97M-V_entropy_at_298_K_J_per_mol_K": -13, "ωB97M-V_Gibbs_energy_at_1_bar_kJ_per_mol": {"298 K": 174, "500 K": 174, "700 K": 174}, "D3(BJ)_dispersion's_part_of_PBE0's_value_kJ_per_mol": -3.1}, "saddle_in_ωB97M-V_with_PBE0's_charges_and_orders": {"imaginary_wavenumber_cm⁻¹": 176, "breaking": [{"bond": "C–H", "length_Å": 2.02, "order": 0.14}, {"bond": "Hf–C", "length_Å": 2.494, "order": 0.3}], "forming": [{"bond": "Hf–H", "length_Å": 1.857, "order": 0.63}], "moving_hydrogen's_intrinsic_charge_e": -0.24, "centre's_intrinsic_charge_e": 1.11, "atoms_Å": "Hf 0.000 0.000 0.000; C 0.814 1.442 -1.973; C -0.248 1.773 -1.247; H 1.401 0.523 -1.758; H 1.237 1.976 -2.818; H -0.805 2.671 -1.473; C -1.510 -1.494 -1.602; C -0.243 -1.761 -1.286; H -2.030 -0.601 -1.210; H -2.151 -2.089 -2.246; H 0.220 -2.646 -1.706; C -1.421 -0.868 2.060; C -0.501 -1.626 1.823; H -1.504 0.721 0.815; H -2.276 -0.381 2.460; H 0.217 -2.412 1.802; C 1.594 1.267 1.706; C 1.931 0.171 1.027; H 2.221 1.803 2.413; H 0.600 1.736 1.595; H 2.923 -0.243 1.168"}}, "rates": {"method": "Transition-state theory for this one path, with no tunnelling or recrossing. It's capped where the step or its reverse would outrun the collisions of hard spheres 5 Å across. It's the forward rate alone, in the high-pressure limit, so a small molecule at a reactor's pressure can be far slower, and a surface far faster. The rates aren't checked against measurements, and an error of 10 kJ/mol changes one 8-fold at 300 °C. The methods share their entropies, whose error can be tenfold too, and isn't in the spread.", "200 °C": {"log10_of_the_rate_per_s": {"ωB97M-V": -6.2, "PBE0-D3(BJ)": -7.3, "r²SCAN-D4": -6.7, "ωB97M(2)": -5.9, "CCSD(T)": -6.3}, "spread_across_methods_in_powers_of_ten": 1.4, "in_ωB97M-V": {"set_by": "the saddle", "ΔH_kJ_per_mol": 170, "log10_of_the_prefactor_of_exp(−ΔH/RT)_per_s": 12.5}}, "300 °C": {"log10_of_the_rate_per_s": {"ωB97M-V": -2.8, "PBE0-D3(BJ)": -3.7, "r²SCAN-D4": -3.2, "ωB97M(2)": -2.6, "CCSD(T)": -2.8}, "spread_across_methods_in_powers_of_ten": 1.1, "in_ωB97M-V": {"set_by": "the saddle", "ΔH_kJ_per_mol": 170, "log10_of_the_prefactor_of_exp(−ΔH/RT)_per_s": 12.7}}, "400 °C": {"log10_of_the_rate_per_s": {"ωB97M-V": -0.4, "PBE0-D3(BJ)": -1.1, "r²SCAN-D4": -0.7, "ωB97M(2)": -0.2, "CCSD(T)": -0.4}, "spread_across_methods_in_powers_of_ten": 1.0, "in_ωB97M-V": {"set_by": "the saddle", "ΔH_kJ_per_mol": 170, "log10_of_the_prefactor_of_exp(−ΔH/RT)_per_s": 12.9}}}, "species": [{"species": "Hf(vinyl)4", "name": "tetravinylhafnium", "formula": "C8H12Hf", "spin": "singlet", "starts_relaxed": {"by the learned potential": 48, "by DFT, until clearly higher": 3}, "in_PBE0-D3(BJ)": {"bonds_to_the_centre": [{"ligand": "vinyl", "count": 4, "distances_Å": {"Hf–C": 2.177}, "bond_order": 0.85, "relaxed_force_constant_N_per_m": 182, "ligand's_intrinsic_charge_e": -0.32}], "angles_degrees": {"C–Hf–C": [108, 110]}, "centre's_charge_e": {"intrinsic": 1.29, "Bader": 2.29}, "dipole_moment_D": 0.0, "highest_filled_level_eV": -7.44, "orbital_gap_eV": 6.38, "zero_point_energy_kJ_per_mol": 426.4, "entropy_at_298_K_J_per_mol_K": 500, "strongest_harmonic_infrared_bands_[cm⁻¹,km/mol]": [[539, 209], [976, 131], [1050, 65], [1436, 67], [3122, 112]], "atoms_Å": "Hf 0.000 0.000 0.000; C 0.471 2.020 -1.850; C -0.215 2.049 -0.704; H 1.027 1.127 -2.167; H 0.550 2.845 -2.558; H -0.742 2.963 -0.442; C -0.301 -2.575 -0.998; C -0.648 -1.402 -1.535; H 0.112 -2.645 0.017; H -0.392 -3.543 -1.489; H -1.056 -1.396 -2.542; C -2.441 0.052 1.325; C -1.238 -0.334 1.760; H -2.610 0.348 0.281; H -3.342 0.107 1.935; H -1.133 -0.620 2.803; C 2.269 0.506 1.520; C 2.100 -0.314 0.479; H 3.181 0.595 2.110; H 1.469 1.175 1.863; H 2.931 -0.950 0.182"}}, {"species": "HfH(vinyl)3", "name": "hydridotrivinylhafnium", "formula": "C6H10Hf", "spin": "singlet", "starts_relaxed": {"by the learned potential": 48, "by DFT, until clearly higher": 3}, "in_PBE0-D3(BJ)": {"bonds_to_the_centre": [{"ligand": "H", "count": 1, "distances_Å": {"Hf–H": 1.875}, "bond_order": 0.75, "relaxed_force_constant_N_per_m": 149, "ligand's_intrinsic_charge_e": -0.35}, {"ligand": "vinyl", "count": 3, "distances_Å": {"Hf–C": 2.156}, "bond_order": 0.83, "relaxed_force_constant_N_per_m": 238, "ligand's_intrinsic_charge_e": -0.27}], "angles_degrees": {"C–Hf–C": [104], "C–Hf–H": [114, 115]}, "centre's_charge_e": {"intrinsic": 1.14, "Bader": 2.23}, "dipole_moment_D": 0.07, "highest_filled_level_eV": -7.43, "orbital_gap_eV": 6.38, "zero_point_energy_kJ_per_mol": 337.6, "entropy_at_298_K_J_per_mol_K": 425, "strongest_harmonic_infrared_bands_[cm⁻¹,km/mol]": [[421, 80], [548, 93], [754, 151], [977, 87], [1598, 252]], "atoms_Å": "Hf 0.000 0.000 0.000; H -1.460 -1.104 -0.408; C -1.208 0.242 2.236; C -0.053 0.853 1.980; H -1.698 -0.407 1.471; H -1.795 0.283 3.152; H 0.429 1.484 2.717; C -0.849 1.338 -2.000; C 0.222 1.706 -1.300; H -1.423 0.419 -1.735; H -1.285 1.838 -2.863; H 0.784 2.597 -1.552; C 1.336 -2.129 -0.438; C 1.917 -0.981 -0.097; H 1.816 -3.084 -0.644; H 0.227 -2.203 -0.546; H 2.992 -0.901 0.010"}}, {"species": "C2H2", "name": "acetylene", "formula": "C2H2", "smiles": "C#C", "spin": "singlet"}], "run_times": ["search over shapes, conformers and spins, with the learned potential OrbMol-v2, 3 runs (4 to 21 atoms): 14 to 386 s each on 4 vCPUs (AMD EPYC).", "PBE0-D3(BJ) relaxations and vibrations, in the DFT code, 2 runs (17 to 21 atoms): 508 to 1,117 s each on 8 vCPUs (AMD EPYC).", "single points in four functionals, with PBE0's charges and bond orders, in the DFT code, 4 runs (17 to 21 atoms): 152 to 243 s each on 8 vCPUs (AMD EPYC).", "PBE0-D3(BJ) relaxations and vibrations, in the DFT code (4 atoms): 8 s on 4 vCPUs (AMD EPYC).", "single points in four functionals, with PBE0's charges and bond orders, in the DFT code (4 atoms): 18 s on 4 vCPUs (AMD EPYC).", "PBE0 single points without and with spin–orbit coupling, in the DFT code, 4 runs (17 to 21 atoms): 15 to 18 s each on 8 vCPUs (AMD EPYC).", "CCSD(T) in a triple-zeta basis, and MP2 in a quadruple-zeta one, in the DFT code, 3 runs (21 atoms): 553 to 583 s each on 32 vCPUs (AMD EPYC, Intel Xeon).", "CCSD(T) in a triple-zeta basis, and MP2 in a quadruple-zeta one, in the DFT code (17 atoms): 359 s on 16 vCPUs (AMD EPYC).", "PBE0 single points without and with spin–orbit coupling, in the DFT code (4 atoms): 5 s on 4 vCPUs (AMD EPYC).", "CCSD(T) in a triple-zeta basis, and MP2 in a quadruple-zeta one, in the DFT code (4 atoms): 8 s on 4 vCPUs (AMD EPYC).", "search for the saddle point, with the learned potential OrbMol-v2 (21 atoms): 1,025 s on 4 vCPUs (AMD EPYC).", "PBE0-D3(BJ) saddle search and vibrations, in the DFT code (21 atoms): 747 s on 8 vCPUs (AMD EPYC).", "ωB97M-V saddle search, relaxations and vibrations, in the DFT code (21 atoms): 587 s on 16 vCPUs (AMD EPYC)."]}